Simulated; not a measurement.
{"formula": "K2CdMnCl6", "space_group": "Fm-3m", "property": "band gap", "method": {"name": "HSE06, without phonons or spin–orbit coupling", "program": "dft", "known_error": "We have no test on such magnets, and in our tests on 44 magnetic insulators of 3d metals HSE06 missed the measured gap by 0.7 eV on average."}, "notes": ["Whether the gap is direct is judged in the zone of the magnetic cell, which is twice as large as the crystal's primitive cell and folds its bands.", "Excitations within a partly filled d shell can absorb light far below this gap.", "The remaining notes are on the crystal's structure and ground state.", "r²SCAN+U+rVV10 can choose the wrong magnetic order, or give one to a crystal that really has none."], "values": {"band_gap_eV": 3.37, "gap_type": "direct", "least_direct_gap_eV": 3.37, "sizes_of_the_largest_moments_within_atomic_spheres_μB": {"Mn": 4.45}}, "structure": {"cell": {"a": 10.156}, "sites": [["K", "8c", 0.25, 0.25, 0.25], ["Cd", "4a", 0, 0, 0], ["Mn", "4b", 0.5, 0.5, 0.5], ["Cl", "24e", 0.2543, 0, 0]], "relaxed_in": "r²SCAN+U+rVV10 (U = 1.7 eV on Mn)", "starting_structure": "a calculated one from the Open Quantum Materials Database"}, "ground_state": {"method": "r²SCAN+U+rVV10", "program": "dft", "energy_above_hull_meV_per_atom": 48, "band_gap_eV": 2.69, "magnetic_order": "antiferromagnetic"}, "run_times": {"this_property": ["HSE06 single point with band energies (20 atoms, 18 k-points, bands at 1 k-point, spin-polarised): 57 s on 16 vCPUs (Intel Xeon)."]}}